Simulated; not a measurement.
{"formula": "Li2Se", "space_group": "Fm-3m", "property": "shifts of the vibrations at Γ with pressure", "method": {"name": "harmonic modes at Γ, from force constants by perturbation theory in r²SCAN, in cells with 2% less and more volume, with the shape and atoms relaxed", "program": "Our DFT code, with our own scripts for the modes and their slopes", "known_error": "In our tests on 14 insulators without moments, half of 62 measured slopes, all under 10 cm⁻¹ per GPa, were met within 0.4, and nine in ten within 1.1."}, "notes": ["A Grüneisen parameter is −d ln ν/d ln V, and a slope is that times the frequency over the bulk modulus, both at zero pressure and 0 K.", "Polar modes are taken at their transverse frequencies.", "In our tests, two codes' Grüneisen parameters differed by up to 0.15 for lines above 170 cm⁻¹, and mostly by up to 0.4 for those from 90 to 150, and none under 90 was compared.", "The remaining notes are on the crystal's structure and ground state.", "The gap in r²SCAN is typically 20 to 30% too narrow, by our tests."], "caution": "The crystal's structure or ground state is in some doubt; see the notes after the results.", "values": {"highest_mode_slope_cm-1_per_GPa": 12.5, "highest_mode_gruneisen_parameter": 1.26, "least_gruneisen_parameter_of_modes_from_50_cm-1": 1.26, "modes": [{"frequency_cm-1": 283, "symmetry": "T1u", "allowed_in": "infrared", "gruneisen_parameter": 1.83, "slope_cm-1_per_GPa": 14.6, "kinetic_energy_and_motion": "Li 85%"}, {"frequency_cm-1": 350, "symmetry": "T2g", "allowed_in": "Raman", "gruneisen_parameter": 1.26, "slope_cm-1_per_GPa": 12.5, "kinetic_energy_and_motion": "Li 100%"}], "bulk_modulus_GPa": 35}, "structure": {"cell": {"a": 5.985}, "sites": [["Li", "8c", 0.25, 0.25, 0.25], ["Se", "4a", 0, 0, 0]], "relaxed_in": "r²SCAN", "starting_structure": "a measured one from the Crystallography Open Database"}, "ground_state": {"method": "r²SCAN", "program": "our DFT code", "energy_above_hull_meV_per_atom": 0, "magnetic_order": "none"}, "repeats": [{"of": "the vibrations' shifts with pressure", "report": ["The three cells' force constants were calculated again, by displacements in VASP with r²SCAN, which gives a Grüneisen parameter of 1.40 at 278 cm⁻¹ and 1.18 at 351 cm⁻¹. At 278 cm⁻¹ the shift is too uneven on the two sides to count as a value, so no least Grüneisen parameter counts either. The strained cells and the bulk modulus are the first calculation's, and weren't repeated."]}], "notes_on_the_results": {"notes": ["A separate calculation of its harmonic spectrum, by frozen waves, found no imaginary mode at its own wavevectors.", "The remaining notes are on the crystal's structure and ground state.", "Learned potentials relaxed some other structures of this formula and put them higher, and DFT didn't calculate them, so one may still be lower."]}, "run_times": {"this_property": ["Our DFT code, r²SCAN relaxation in a fixed cell, 3 runs (3 atoms, 9×9×9 k-mesh, 1 step): 6 s each on 4 vCPUs (AMD EPYC), summing to 18 s.", "Our DFT code, r²SCAN DFPT Γ-point phonons with their ground state, 3 runs (3 atoms, 6×6×6 k-mesh): 8 s each on 4 vCPUs (Intel Xeon), summing to 24 s.", "Together these used 2.8 vCPU-minutes."]}}